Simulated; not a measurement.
{"formula": "FeAl3Si2", "space_group": "I4cm", "property": "optical response and colour of a metal", "method": {"name": "r²SCAN", "program": "dft", "known_error": "In our tests on 21 metals, its reflectance near 633 nm missed the measured one by 4 percentage points in the median, but by 19 to 28 in copper, TiN and AuAl₂, and in an earlier test by 38 in VN."}, "notes": ["The spectrum is that of independent particles, without local fields or spin–orbit coupling. The free electrons' damping isn't calculated, but taken as 0.1 eV. The transitions between bands are smeared by 0.1 eV, and their lifetimes, which would smooth peaks and dips, are left out.", "A reflectance is a flat surface's at normal incidence, and the colour is that of its mirror reflection in daylight. They and ε are means over polarisations. The film is free-standing and has that mean ε, and the sunlight is AM1.5G. The sphere is far smaller than the wavelength, and a value for a range is a mean over photon energy. The dip is the lowest clear local minimum from 390 to 750 nm, and its place is only rough.", "The lowest plasmon is taken as the first energy at which ε₁ rises through zero with an ε₂ under 2, or under 5 if that zero is sharp. The strongest peak of energy loss can lie far higher. Over 8 eV ε₁ often grazes zero, so the plasmon can be many eV wide, and another zero could have counted. Its energy hasn't been tested against measurement.", "The remaining notes are on the crystal's structure and ground state.", "r²SCAN puts the magnetic metals Cr, Fe and Co too low in energy beside many of their compounds, so one that has been made can seem unstable, most of all where that element is among its competing phases."], "caution": "The crystal's structure or ground state is in some doubt; see the notes after the results.", "values": {"unscreened_plasma_energy_of_free_electrons_eV": 1.98, "least_unscreened_plasma_energy_over_polarisations_eV": 1.53, "polarisation_of_plasmon_and_onset": "along c", "lowest_plasmon_eV": 18.95, "interband_onset_eV": null, "reflectance_percent": {"450 nm": 55, "550 nm": 54, "633 nm": 57, "650 nm": 56}, "permittivity_at_633_nm": {"ε1": 19, "ε2": 33}, "dip_in_reflectance": {"wavelength_nm": 510, "reflectance_percent": 50}, "interband_ε2": {"0.5 eV": 32, "0.75 eV": 15, "1 eV": 18, "1.25 eV": 18, "1.5 eV": 25, "2 eV": 33, "3 eV": 30, "5 eV": 16}, "colour_CIELAB": {"L*": 79, "a*": 4, "b*": 0, "C*": 4}, "sunlight_absorbed_by_an_opaque_piece_percent": 47, "daylight_through_a_10_nm_film_percent": 16, "width_of_hyperbolic_range_eV": 0.0, "absorption_of_a_small_sphere_in_water_um2_per_um3": {"400 to 700 nm": 6.9, "700 to 1350 nm": 2.2}, "mean_interband_ε2_from_800_to_2500_nm": 19}, "structure": {"cell": {"a": 6.017, "c": 9.469}, "sites": [["Fe", "4a", 0, 0, 0], ["Al", "4a", 0, 0, 0.2431], ["Al", "8c", 0.1622, 0.6622, 0.3911], ["Si", "8c", 0.1463, 0.6463, 0.0992]], "relaxed_in": "r²SCAN", "starting_structure": "a calculated one from the Alexandria database"}, "ground_state": {"method": "r²SCAN", "program": "dft", "energy_above_hull_meV_per_atom": 38, "magnetic_order": "none"}, "notes_on_the_results": {"notes": ["The free electrons' plasma energy is 1.98 eV (1.5 across c and 2.7 along c). The plasmon is given for light polarised along c, where the crystal conducts best. That polarisation's ε₁ first rises through zero at 0.61 eV, but with an ε₂ of 27 that is too damped to count as a plasmon. The lowest zero that is sharp, or has little loss, is the plasmon at 18.95 eV.", "Up to 8 eV, the mean ε₂ of the transitions between bands has local peaks of 33 at 2.0 eV and 30 at 3.0 eV. For light polarised along c, the ε₂ of the transitions between bands is already over 1 at 0.3 eV, the lowest energy that is looked at, so no onset is given. A clear window, in which it stays under 1 just above the plasmon, is looked for only where the plasmon lies under 5 eV.", "At 633 nm, depending on the polarisation, it reflects 54% across c and 63% along c, a contrast of 8 points by the unrounded values.", "The absorption of a small sphere of it in water has no strong, clear peak between 0.5 and 5 eV, but rises to 28 μm² per μm³ by 5 eV. The sphere's plasmon needs ε₁ near −3.5 and a small ε₂.", "From 0.3 eV, the lowest energy that is looked at, to 0.60 eV, ε₁ is negative for one polarisation and positive for another, and that is the widest of several such stretches. But to count as hyperbolic it has to be larger in size than ε₂ in both, and no such range is 0.05 eV wide. Within that stretch it comes nearest at 0.38 eV, where ε is 13 + 46i across c and −25 + 66i along c.", "The remaining notes are on the crystal's structure and ground state.", "Another structure of this formula, one from the Materials Project in space group Pbcn, lies 22 meV per atom below the crystal."]}, "run_times": {"this_property": ["r²SCAN single point with independent-particle optics (12 atoms, 7×7×7 k-mesh, 63 empty bands): 7.0 min on 4 vCPUs (AMD EPYC)."]}}